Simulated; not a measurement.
{"formula": "TiRhIr2Al4", "space_group": "R-3m", "property": "plasma frequency and Fermi velocity", "method": {"name": "r²SCAN", "program": "The DFT code and BoltzTraP2 26.3.1", "known_error": "In our tests on 28 metals, its plasma frequencies missed the measured ones by 13% in the median and were mostly too high, most of all in the magnets Fe and FeSn, at 1.7 and 2.6 times the measured."}, "notes": ["BoltzTraP2 interpolated the bands from 275 irreducible k-points. The sums over the Fermi surface are at 300 K, without spin–orbit coupling, averaged over magnetic domains. The plasma frequency is Drude's, unscreened. All electrons are taken to have one mean free path λ, which isn't calculated. Correlations that make electrons heavier are left out.", "These are the figures of the magnetic order that is given, and can change much with that order.", "The remaining notes are on the crystal's structure and ground state.", "r²SCAN can give a metal moments that are too large, or that the real one lacks, and can choose the wrong order."], "caution": "The crystal's structure or ground state is in some doubt; see the notes after the results.", "structure": {"cell": {"a": 4.274, "c": 21.148}, "sites": [["Ti", "3a", 0, 0, 0], ["Rh", "3b", 0, 0, 0.5], ["Ir", "6c", 0, 0, 0.2522], ["Al", "6c", 0, 0, 0.1294], ["Al", "6c", 0, 0, 0.3797]], "relaxed_in": "r²SCAN", "starting_structure": "a calculated one from the Alexandria database"}, "values": {"plasma_frequency_eV": 2.93, "rms_fermi_velocity_1e5_m_per_s": 3.4, "resistivity_times_mean_free_path_1e-16_ohm_m2": 20.7, "lowest_plasma_frequency_eV": 2.93, "highest_plasma_frequency_eV": 2.94, "resistivity_times_mean_free_path_along_best_axis_1e-16_ohm_m2": 19.2, "resistivity_times_mean_free_path_along_worst_axis_1e-16_ohm_m2": 21.6}, "ground_state": {"method": "r²SCAN", "program": "dft", "energy_above_hull_meV_per_atom": 94, "magnetic_order": "antiferromagnetic", "kind_of_order_is_decided_in_this_method": false}, "notes_on_the_results": {"notes": ["The plasma frequency is 2.93 eV in the ab plane and 2.94 along c, with a root mean square of 2.93. On their own k-mesh, these sums have 0.40 states per eV and atom at the Fermi level.", "The resistivity times λ is 21.6 × 10⁻¹⁶ Ω m² in the ab plane and 19.2 along c, with a harmonic mean of 20.7.", "The remaining notes are on the crystal's structure and ground state.", "The magnetic order is undecided, since the lowest states are too close to rank with confidence.", "In its magnetic order, a distortion strains the crystal by up to 1.2% and shifts atoms by up to 0.02 Å, which is averaged out in the structure that is given."]}, "run_times": {"this_property": ["r²SCAN single point with band energies, 3 runs (16 atoms, 432 k-points, spin-polarised): from 22 s (bands at 100 k-points) to 30 s (bands at 320 k-points) on 16 vCPUs (AMD EPYC), summing to 82 s.", "BoltzTraP2, band interpolation and Boltzmann transport, 2 runs (16 atoms, 14 bands): 3 s (100 irreducible k-points) and 4 s (275 irreducible k-points) on 4 vCPUs (AMD EPYC).", "Together these used 22 vCPU-minutes."]}}